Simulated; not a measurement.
{"formula": "BaSeO4", "space_group": "Pnma", "property": "surface energy and band edges", "of": {"face": "(0 0 1)", "termination": "O, with O at 0.37 Å and Ba at 0.88 Å beneath it as cut"}, "method": {"name": "r²SCAN on a slab, with HSE06 for the band edges that are marked so", "program": "dft", "known_error": "In our tests on ten faces, ionisation energies were on average 0.4 eV off in HSE06 and 0.8 in r²SCAN, and up to 1.1 and 1.7 too low (MgO), and seven faces' affinities 0.3 and 0.4 eV off on average, and up to 0.9 and 1.2; the surface energy is untested."}, "notes": ["The band edges are the crystal's own, and leave out the face's states in the gap.", "The cut breaks 15.5 Ba–O (2.70 to 3.00 Å) bonds per nm², for the two new faces together.", "The slab is bare and stoichiometric. A learned potential (PET-OMat) chose its cut and starting positions, from which r²SCAN relaxed it, with its middle held. A reconstruction may have been missed.", "The remaining notes are on the crystal's structure and ground state.", "The gap in r²SCAN is typically 20 to 30% too narrow, by our tests."], "structure": {"cell": {"a": 9.043, "b": 5.694, "c": 7.383}, "sites": [["Ba", "4c", 0.1819, 0.25, 0.1583], ["Se", "4c", 0.0649, 0.25, 0.6847], ["O", "4c", 0.2022, 0.25, 0.5388], ["O", "4c", 0.4018, 0.25, 0.911], ["O", "8d", 0.0808, 0.0158, 0.8157]], "relaxed_in": "r²SCAN", "starting_structure": "a measured one from the Crystallography Open Database", "slab": {"atoms": 72, "thickness_A": 22.1, "surface_cell": {"a": 5.69, "b": 9.04, "gamma": 90.0}}}, "values": {"surface_energy_J_per_m2": 0.4, "ionisation_energy_eV": 7.62, "electron_affinity_eV": 2.74, "ionisation_energy_hse06_eV": 8.49, "electron_affinity_hse06_eV": 2.34, "gap_at_face_eV": 4.62, "filled_surface_states_above_valence_top_eV": 0.26, "tensile_surface_stress_averaged_over_directions_N_per_m": 0.8, "outer_atoms_move_out_from_slab_middle_A": {"O": -0.05}}, "ground_state": {"method": "r²SCAN", "program": "dft", "energy_above_hull_meV_per_atom": 0, "magnetic_order": "none"}, "run_times": {"this_property": ["The learned potential PET-OMat, first guess at the structure, which DFT may not use (24 atoms): 11 s on 4 vCPUs (AMD EPYC).", "The learned potential PET-OMat, screening and relaxations of candidate slabs, 3 runs (at most 128 atoms): from 3.7 min (1 face) to 17 min (12 faces) on 16 vCPUs (AMD EPYC), summing to 28 min.", "r²SCAN relaxation in a fixed cell, 7 runs (cell with vacuum): from 21 s (48 atoms, 6 k-points, 5 steps) to 2.4 min (96 atoms, 6 k-points, 9 steps) on 16 vCPUs (AMD EPYC), summing to 8.4 min.", "r²SCAN single point, 9 runs (cell with vacuum): from 16 s (48 atoms, 6 k-points) to 63 s (96 atoms, 6 k-points) on 16 vCPUs (AMD EPYC), summing to 5.5 min.", "r²SCAN single point, 5 runs: from 11 s (24 atoms, 36 k-points) to 49 s (48 atoms, 6 k-points, cell with vacuum) on 4 vCPUs (AMD EPYC), summing to 1.9 min.", "r²SCAN single point with band energies, 3 runs (cell with vacuum): from 79 s (72 atoms, 12 k-points, bands at 18 k-points) to 2.7 min (120 atoms, 6 k-points, bands at 14 k-points) on 16 vCPUs (AMD EPYC), summing to 6.1 min.", "r²SCAN single point with band energies, 2 runs (24 atoms, bands at 1 k-point): 14 s (18 k-points) and 17 s (24 k-points) on 4 vCPUs (AMD EPYC).", "HSE06 single point with band energies (24 atoms, 18 k-points, bands at 3 k-points): 29 s on 16 vCPUs (AMD EPYC).", "HSE06 single point (72 atoms, 2 k-points, cell with vacuum): 15 min on 32 vCPUs (AMD EPYC).", "HSE06 single point, 2 runs (48 atoms, 6 k-points, cell with vacuum): 11 to 13 min each on 16 vCPUs (AMD EPYC).", "Together these used 27 vCPU-hours.", "These runs were for 4 cuts of its faces together."]}}